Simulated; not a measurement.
{"formula": "Ca2BiSbO6", "space_group": "P2_1/m", "property": "band gap", "method": {"name": "HSE06, without phonons or spin–orbit coupling, but for the values that name the coupling", "program": "dft", "known_error": "In our tests on 31 oxides and halides of Zn, Cd, Ga, In, Ge, Sn or Sb, HSE06's gap was nearly always narrower than the measured one, by 0.55 eV on average."}, "notes": ["The change that spin–orbit coupling makes to the gap is from HSE06 made self-consistent with it.", "Coordinates of k are in the reciprocal axes of the conventional cell."], "structure": {"cell": {"a": 5.718, "b": 8.108, "c": 5.92, "beta": 90.62}, "sites": [["Ca", "2e", 0.0066, 0.25, 0.4443], ["Ca", "2e", 0.4932, 0.25, 0.9465], ["Bi", "2a", 0, 0, 0], ["Sb", "2d", 0.5, 0, 0.5], ["O", "2e", 0.6126, 0.25, 0.5532], ["O", "2e", 0.8608, 0.25, 0.0752], ["O", "4f", 0.2119, 0.0591, 0.6639], ["O", "4f", 0.3418, 0.0568, 0.2128]], "relaxed_in": "r²SCAN", "starting_structure": "a calculated one from the Alexandria database"}, "values": {"band_gap_eV": 1.74, "gap_type": "indirect", "valence_top_at": "zone-boundary point k = (0.5, 0, −0.5)", "conduction_bottom_at": "zone-boundary point k = (0.5, 0, 0)", "least_direct_gap_eV": 2.05, "least_direct_gap_at": "zone-boundary point k = (0.5, 0, 0)", "band_gap_with_spin_orbit_eV": 1.6, "least_direct_gap_with_spin_orbit_eV": 1.92}, "ground_state": {"method": "r²SCAN", "program": "dft", "energy_above_hull_meV_per_atom": 93, "band_gap_eV": 1.18, "band_gap_with_spin_orbit_eV": 1.07, "magnetic_order": "none"}, "run_times": {"this_property": ["HSE06 single point with band energies, 2 runs (20 atoms): 13 s (16 k-points, bands at 1 k-point) and 30 s (60 k-points, bands at 3 k-points) on 16 vCPUs (AMD EPYC).", "HSE06+SOC single point with band energies (20 atoms, 16 k-points, bands at 1 k-point): 57 s on 32 vCPUs (Intel Xeon).", "Together these used 42 vCPU-minutes."]}}